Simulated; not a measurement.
{"formula": "Sr2YPd3Sb4", "space_group": "P-4m2", "property": "relaxed structure and formation energy", "method": {"name": "r²SCAN+rVV10", "program": "dft"}, "notes": ["A learned potential took the relaxation's first steps, and DFT finished it. No distortion of lower symmetry was looked for, except any that an order of spins or orbitals brings, so the crystal may be unstable against one.", "The values with spin–orbit coupling rest on a further run, with no atom moved. All the others leave it out.", "The hull is built from a list of measured and predicted phases of these elements, in the same method. Most of those were relaxed by a learned potential and then loosely by DFT, which in a few left the potential's cell as it was.", "In our tests the cohesive energies of 22 transition metals missed by 0.4 eV per atom on average, and a compound carries its elements' errors in proportion.", "The states at the Fermi level are averaged over about 0.1 eV.", "A label such as Pd1 counts that element's sites, in the structure's order.", "Our list of phases has no other structure of this formula, so none was compared."], "structure": {"cell": {"a": 4.58, "c": 11.986}, "sites": [["Sr", "2g", 0, 0.5, 0.2669], ["Y", "1a", 0, 0, 0], ["Pd", "1b", 0.5, 0.5, 0], ["Pd", "2g", 0, 0.5, 0.6203], ["Sb", "1c", 0.5, 0.5, 0.5], ["Sb", "1d", 0, 0, 0.5], ["Sb", "2g", 0, 0.5, 0.8451]], "relaxed_in": "r²SCAN+rVV10", "before_relaxation": {"source": "a calculated one from the Alexandria database", "space_group": "P-4m2", "cell": {"a": 4.614, "c": 12.168}, "sites": [["Sr", "2g", 0, 0.5, 0.2657], ["Y", "1a", 0, 0, 0], ["Pd", "1b", 0.5, 0.5, 0], ["Pd", "2g", 0, 0.5, 0.6238], ["Sb", "1c", 0.5, 0.5, 0.5], ["Sb", "1d", 0, 0, 0.5], ["Sb", "2g", 0, 0.5, 0.8466]]}}, "values": {"formation_energy_eV_per_atom": -0.922, "energy_above_hull_meV_per_atom": 97, "cohesive_energy_eV_per_atom": 4.2, "band_gap_eV": 0.0, "states_at_fermi_level_per_eV_per_atom": 0.5, "unenhanced_sommerfeld_coefficient_mJ_per_K2_per_mol_of_atoms": 1.18, "density_g_per_cm3": 7.07, "volume_Å3_per_atom": 25.14, "magnetic_order": "none", "formation_energy_with_spin_orbit_eV_per_atom": -0.918, "band_gap_with_spin_orbit_eV": 0.0, "states_at_fermi_level_with_spin_orbit_per_eV_per_atom": 0.48, "dimensions_of_bonding": 3, "is_polar": false, "nearest_neighbours_Å": {"Pd–Sb": 2.69, "Y–Sb": 2.95, "Sr–Sb": 3.51}, "neighbours": {"Sr": "8 Sb (4 at 3.51 and 4 at 3.61 Å), 6 Pd (4 at 3.51 and 2 at 3.93 Å) and 2 Y at 3.93 Å", "Y": "4 Sb at 2.95 Å, 4 Pd at 3.24 Å and 4 Sr at 3.93 Å", "Pd1": "4 Sb at 2.95 Å, 4 Y at 3.24 Å and 4 Sr at 3.93 Å", "Pd2": "5 Sb (1 at 2.69 and 4 at 2.71 Å) and 4 Sr at 3.51 Å", "Sb1 and Sb2": "4 Pd at 2.71 Å, 4 Sb at 3.24 Å and 4 Sr at 3.61 Å [distorted cuboctahedron]", "Sb3": "3 Pd (1 at 2.69 and 2 at 2.95 Å), 2 Y at 2.95 Å and 4 Sr at 3.51 Å"}, "lowest_mixture_of_other_formulas": [{"formula": "SrPd2Sb2", "space_group": "P4/nmm", "share_of_atoms": 0.5, "formation_energy_eV_per_atom": -0.828, "structure_is_from": "the Materials Project"}, {"formula": "YPdSb", "space_group": "F-43m", "share_of_atoms": 0.3, "formation_energy_eV_per_atom": -1.24, "structure_is_from": "the Materials Project"}, {"formula": "SrSb", "space_group": "P-62m", "share_of_atoms": 0.2, "formation_energy_eV_per_atom": -1.161, "structure_is_by_analogy": true}], "energy_above_that_mixture_meV_per_atom": 97}, "notes_on_the_results": {"notes": ["The formation energy is relative to fcc Sr (ferromagnetic in r²SCAN+rVV10, unlike the real metal; the moments lower that metal by about 8 meV per Sr atom), hcp Y (ferromagnetic in r²SCAN+rVV10, unlike the real metal; the moments lower that metal by about 40 meV per Y atom), fcc Pd (ferromagnetic in r²SCAN+rVV10, unlike the real metal; the moments lower that metal by about 10 meV per Pd atom) and rhombohedral Sb.", "No lower state came from starting with parallel or opposed spins."], "on_the_method": {"known_error": "On compounds with a large volume per atom in our tests, it missed measured formation enthalpies by 0.06 eV per atom and volumes by 1.7% on average. Its competing phases and elements may have used any of our builds. Put on one zero, their energies agreed within 0.13 meV per atom in nine of ten, but about one magnetic run in fifty ended in another state."}}, "run_times": {"relaxation_and_ground_state": ["The learned potential PET-MAD, first guess at the structure, which DFT may not use (10 atoms): 11 s on 4 vCPUs (AMD EPYC).", "r²SCAN+rVV10 single point, 7 runs (10 atoms): from 11 s (32 k-points, spin-polarised) to 47 s (128 k-points, spin-polarised, light settings) on 4 vCPUs (Intel Xeon), summing to 3.6 min.", "r²SCAN+rVV10 single point, 4 runs (spin-polarised, light settings): from 9 s (10 atoms, 128 k-points) to 43 s (20 atoms, 64 k-points) on 16 vCPUs, summing to 91 s.", "r²SCAN+rVV10 relaxation, 2 runs (10 atoms): 8 s (144 k-points, 5 steps) and 11 s (384 k-points, 4 steps) on 16 vCPUs (AMD EPYC).", "r²SCAN+rVV10 single point with band energies (10 atoms, 196 k-points, bands at 101 k-points): 11 s on 16 vCPUs (AMD EPYC).", "r²SCAN+rVV10 single point with density of states (10 atoms, 147 k-points, 1,176-point k-mesh for the density of states): 30 s on 16 vCPUs (Intel Xeon).", "r²SCAN+rVV10+SOC single point with density of states (10 atoms, 147 k-points, 1,176-point k-mesh for the density of states): 66 s on 16 vCPUs (Intel Xeon).", "Together these used 73 vCPU-minutes."]}}